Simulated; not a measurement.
{"formula": "RbPdH", "space_group": "Cmcm", "property": "electric field gradients and quadrupole couplings", "method": {"name": "r²SCAN", "program": "dft", "known_error": "In our tests on 74 crystals, 83 quadrupole couplings of various elements lay typically 10% from the measured ones, and within 25% four times in five, though small ones can be far off."}, "notes": ["The gradients are for atoms at rest. Vzz is the tensor's principal value of largest size. A coupling is the size of eQVzz/h, for the isotope's tabulated quadrupole moment Q (Stone, IAEA, INDC(NDS)-0833, 2021).", "Our tests had no ²H."], "caution": "Some of these results are doubtful; see the notes after them.", "values": {"sites": {"Rb": {"Vzz_1e21_V_per_m2": -4.41, "asymmetry": 0.97, "Vzz_axis": "along a (towards a neighbouring H)", "isotope": "87Rb", "quadrupole_coupling_size_MHz": 14.2, "highest_NQR_line_MHz": 8.16}, "Pd": {"Vzz_1e21_V_per_m2": null}, "H": {"Vzz_1e21_V_per_m2": -0.61, "asymmetry": 0.69, "isotope": "2H", "quadrupole_coupling_size_MHz": 0.042, "highest_NQR_line_MHz": 0.039}}}, "structure": {"cell": {"a": 5.764, "b": 9.225, "c": 5.48}, "sites": [["Rb", "4c", 0, 0.3293, 0.25], ["Pd", "4a", 0, 0, 0], ["H", "4c", 0, 0.8851, 0.25]], "relaxed_in": "r²SCAN", "starting_structure": "a guess, made by putting other elements into another crystal's structure, and relaxing or resizing it with learned potentials"}, "ground_state": {"method": "r²SCAN", "program": "dft", "energy_above_hull_meV_per_atom": 0, "magnetic_order": "none"}, "notes_on_the_results": {"notes": ["In 10²¹ V/m², Vzz comes out as −21.8 (asymmetry 0.00) at Pd. That isn't given as a value, since it's what is left of large parts that cancel, on which our codes have disagreed.", "Where the asymmetry is near 1, Vzz's sign and axis say little.", "The remaining notes are on the crystal's structure and ground state.", "At its size, the gap in r²SCAN is typically 20 to 40% too narrow, by our tests, and can be under half the real one."]}, "run_times": {"this_property": ["r²SCAN single point with electric field gradients (6 atoms, 256 k-points): 10 s on 4 vCPUs (Intel Xeon)."]}}